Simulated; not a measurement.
{"formula": "Sc2SeS2", "space_group": "Immm", "property": "Seebeck coefficient against doping and temperature", "of": {"carriers": "holes"}, "method": {"name": "Boltzmann equation at a constant relaxation time, on r²SCAN's bands with spin–orbit coupling", "program": "The DFT code and BoltzTraP2 26.3.1"}, "notes": ["BoltzTraP2 interpolated the bands from 328 k-points that symmetry leaves distinct, and misses further points near the edges by about 1 meV.", "Each mass is that of one parabolic band with as many holes and the same conductivity or Seebeck coefficient.", "The values without an axis are for grains of all orientations side by side.", "While one sign of carrier conducts, the coefficient depends on how the relaxation time changes with energy, and not on its length. The second set of values has scattering in proportion to the density of states, which in doped crystals missed measurements by more, nearly always falling short, and sometimes had the wrong sign.", "Doping only moves the Fermi level in the static crystal's bands, which is crude at 10²¹ per cm³. Phonon drag and polarons are left out, and whether the crystal can be so doped or so heated isn't calculated.", "The remaining notes are on the crystal's structure and ground state.", "The gap in r²SCAN is typically 20 to 30% too narrow, by our tests."], "caution": "Some of these results are doubtful; see the notes after them.", "values": {"net_doping_per_cm3": [1e+18, 1e+19, 1e+20, 1e+21], "seebeck_coefficient_microvolt_per_K": {"300 K": [432, 252, 141, 55], "600 K": [607, 412, 238, 104], "900 K": [694, 497, 307, 145]}, "seebeck_coefficient_with_scattering_by_density_of_states_microvolt_per_K": {"300 K": [327, 141, 20, 13], "600 K": [459, 265, 99, 29], "900 K": [551, 354, 170, 49]}, "seebeck_coefficient_by_axis_microvolt_per_K": {"a": {"300 K": [411, 228, 115, 52], "600 K": [575, 381, 213, 95], "900 K": [670, 473, 285, 134]}, "b": {"300 K": [424, 243, 133, 43], "600 K": [594, 400, 228, 103], "900 K": [694, 496, 308, 162]}, "c": {"300 K": [482, 304, 174, 61], "600 K": [648, 452, 266, 109], "900 K": [715, 518, 323, 146]}}, "conductivity_over_relaxation_time_1e18_per_ohm_m_s": {"300 K": [0.061, 0.58, 4.7, 32], "600 K": [0.044, 0.43, 4.0, 29], "900 K": [0.033, 0.33, 3.2, 25]}, "conductivity_over_relaxation_time_by_axis_1e18_per_ohm_m_s": {"a": {"300 K": [0.1, 0.93, 6.1, 32], "600 K": [0.057, 0.55, 4.7, 29], "900 K": [0.038, 0.38, 3.5, 25]}, "b": {"300 K": [0.036, 0.34, 2.5, 15], "600 K": [0.024, 0.23, 2.1, 14], "900 K": [0.017, 0.17, 1.6, 13]}, "c": {"300 K": [0.047, 0.48, 5.4, 50], "600 K": [0.051, 0.51, 5.1, 45], "900 K": [0.045, 0.45, 4.4, 38]}}, "undoped_seebeck_coefficient_microvolt_per_K": {"900 K": -39}, "undoped_seebeck_coefficient_with_scattering_by_density_of_states_microvolt_per_K": {"900 K": 86}, "undoped_seebeck_coefficient_by_axis_microvolt_per_K": {"a": {"900 K": -261}, "b": {"900 K": -70}, "c": {"900 K": 276}}, "undoped_conductivity_over_relaxation_time_1e18_per_ohm_m_s": {"900 K": 0.00058}, "undoped_conductivity_over_relaxation_time_by_axis_1e18_per_ohm_m_s": {"a": {"900 K": 0.00082}, "b": {"900 K": 0.0003}, "c": {"900 K": 0.00061}}, "undoped_carriers_of_each_sign_per_cm3": {"900 K": 8400000000000000.0}, "fermi_level_below_the_valence_band_top_eV": {"300 K": [-0.06, 0.01, 0.1, 0.26], "600 K": [-0.2, -0.08, 0.05, 0.23], "900 K": [-0.39, -0.21, -0.03, 0.2]}, "conductivity_mass_in_electron_masses": {"300 K": [0.46, 0.48, 0.6, 0.87], "600 K": [0.65, 0.65, 0.71, 0.96], "900 K": [0.84, 0.85, 0.88, 1.1]}, "seebeck_mass_in_electron_masses": {"300 K": [0.62, 0.69, 1.2, 1.9], "600 K": [1.2, 1.2, 1.4, 1.9], "900 K": [1.6, 1.6, 1.7, 1.9]}, "highest_power_factor_over_relaxation_time_1e10_W_per_m_K2_s": {"300 K": 11, "600 K": 33, "900 K": 53}, "doping_at_that_power_factor_per_cm3": {"300 K": 3e+20, "600 K": 6e+20, "900 K": 9e+20}, "seebeck_coefficient_at_that_power_factor_microvolt_per_K": {"300 K": 93, "600 K": 129, "900 K": 152}, "with_a_coefficient_of_at_least_100_microvolt_per_K": {"highest_power_factor_over_relaxation_time_1e10_W_per_m_K2_s": {"300 K": 11}, "doping_at_that_power_factor_per_cm3": {"300 K": 3e+20}, "seebeck_coefficient_at_that_power_factor_microvolt_per_K": {"300 K": 101}}, "gap_of_these_bands_eV": 1.54}, "structure": {"cell": {"a": 3.765, "b": 5.112, "c": 11.86}, "sites": [["Sc", "4i", 0, 0, 0.1631], ["Se", "2b", 0, 0.5, 0.5], ["S", "4j", 0.5, 0, 0.3098]], "relaxed_in": "r²SCAN", "starting_structure": "a calculated one, made by putting other elements into a structure from the Materials Project or the Crystallography Open Database and relaxing it with the learned potential PET-OMat"}, "ground_state": {"method": "r²SCAN", "program": "dft", "energy_above_hull_meV_per_atom": 13, "magnetic_order": "none"}, "notes_on_the_results": {"notes": ["The bands have a gap of 1.54 eV, against a gap of 1.57 eV without spin–orbit coupling.", "Within 0.3 eV of their top, the valence bands have maxima at Γ (one valley), at the zone-boundary point k = (0, 0.5, 0.5) (2 valleys, 0.09 eV lower) and at Γ (one valley, 0.13 eV lower). Here k is in the reciprocal axes of the conventional cell. Valleys with a barrier of under 15 meV between them count as one.", "The undoped values hang on the gap, and the coefficient above all on the assumption that electrons and holes have the same relaxation time. At 900 K the two sets disagree even in its sign, so the bands alone don't settle it. At 900 K they hold only for a perfect crystal, since a real one's defects can outnumber so few carriers. At 300 and 600 K the gap is too wide for the sums to give them.", "The highest power factor is sought among the dopings of 10¹⁷ to 10²¹ per cm³ that give the coefficient the carriers' own sign, and leave the Fermi level within 0.5 eV of the gap. At 300 K its coefficient is under 100 μV/K in size, so the carriers' own conduction of heat would leave a poor thermoelectric."], "on_the_method": {"known_error": "In our only tests with gaps over 1 eV in r²SCAN, on three oxides and TiCoSb, whose gaps reach 2.2 eV, it fell short of all 14 measured coefficients, typically by a third."}}, "run_times": {"this_property": ["r²SCAN+SOC single point with band energies, 3 runs (5 atoms, 72 k-points): from 9 s (bands at 65 k-points) to 18 s (bands at 193 k-points) on 16 vCPUs (AMD EPYC), summing to 38 s.", "BoltzTraP2, band interpolation and Boltzmann transport (5 atoms, 6 bands, 328 irreducible k-points): 6 s on 4 vCPUs (AMD EPYC).", "BoltzTraP2, band interpolation and search for valleys (5 atoms, 6 bands, 328 irreducible k-points): 5 s on 4 vCPUs (AMD EPYC).", "Together these used 11 vCPU-minutes."]}}